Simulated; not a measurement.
{"formula": "Ba4Bi2O", "space_group": "I4mm", "property": "surface energy and band edges", "of": {"face": "(1 1 0)", "termination": "half a plane of Ba, with Ba2Bi2O at 1.86 Å beneath it as cut"}, "method": {"name": "r²SCAN+rVV10 on a slab, with HSE06 for the band edges that are marked so", "program": "dft", "known_error": "In our tests on ten faces, ionisation energies were on average 0.4 eV off in HSE06 and 0.8 in r²SCAN, and up to 1.1 and 1.7 too low (MgO), and seven faces' affinities 0.3 and 0.4 eV off on average, and up to 0.9 and 1.2; the surface energy is untested."}, "notes": ["Those differ slightly, which adds to the error of any difference between the runs, and can by itself fail a check.", "The cut leaves half of one plane on each side, and a face that ends in a whole plane can have very different values.", "The cut breaks 11.5 Ba–Bi (3.66 to 3.80 Å) and 2.9 Ba–O (2.65 Å) bonds per nm², for the two new faces together.", "The slab is bare and stoichiometric. A learned potential (PET-OMat) chose its cut and starting positions, from which r²SCAN+rVV10 relaxed it, with its middle held. A reconstruction may have been missed.", "The remaining notes are on the crystal's structure and ground state.", "The ground state's two gaps alone don't show whether spin–orbit coupling has inverted the bands.", "Without spin–orbit coupling, the gap in r²SCAN+rVV10 of a compound of Pb, Bi or Po can be far wider than the real one, as it is in PbTe and Bi₂Te₃.", "With spin–orbit coupling a gap in r²SCAN+rVV10 is usually too narrow, unless the bands are inverted, so it needn't be nearer the real one than the gap without."], "caution": "Some of these results are doubtful; see the notes after them.", "values": {"surface_energy_J_per_m2": 0.57, "ionisation_energy_eV": 2.3, "electron_affinity_eV": 1.44, "ionisation_energy_hse06_eV": 2.35, "electron_affinity_hse06_eV": 1.28, "gap_at_face_eV": 0.86, "tensile_surface_stress_averaged_over_directions_N_per_m": 0.3, "outer_atoms_move_out_from_slab_middle_A": {"Ba": -0.23}}, "structure": {"cell": {"a": 5.26, "c": 18.766}, "sites": [["Ba", "2a", 0, 0, 0], ["Ba", "2a", 0, 0, 0.3436], ["Ba", "4b", 0, 0.5, 0.1632], ["Bi", "2a", 0, 0, 0.5276], ["Bi", "2a", 0, 0, 0.8023], ["O", "2a", 0, 0, 0.144]], "relaxed_in": "r²SCAN+rVV10", "starting_structure": "a calculated one from the Materials Project", "slab": {"atoms": 42, "thickness_A": 22.3, "surface_cell": {"a": 7.44, "b": 10.09, "gamma": 111.6}}}, "ground_state": {"method": "r²SCAN+rVV10", "program": "dft", "energy_above_hull_meV_per_atom": 0, "magnetic_order": "none"}, "notes_on_the_results": {"notes": ["The values leave out spin–orbit coupling, which takes the crystal's gap from 0.86 to 0.34 eV, and can move both band edges. If it inverts the bands, the real face may have states that cross the gap."]}, "run_times": {"this_property": ["The learned potential PET-OMat, first guess at the structure, which DFT may not use (7 atoms): 7 s on 4 vCPUs (Intel Xeon).", "The learned potential PET-OMat, screening and relaxations of candidate slabs, 5 runs (at most 128 atoms): from 43 s (1 face) to 2.2 min (13 faces) on 16 vCPUs (AMD EPYC), summing to 5.6 min.", "r²SCAN+rVV10 single point, 25 runs: from 11 s (14 atoms, 81 k-points) to 13 min (84 atoms, 30 k-points, cell with vacuum) on 16 vCPUs (AMD EPYC), summing to 50 min.", "r²SCAN+rVV10 single point, 6 runs: from 14 s (7 atoms, 144 k-points) to 54 s (7 atoms, 120 k-points) on 4 vCPUs, summing to 3.3 min.", "r²SCAN+rVV10 single point (21 atoms, 121 k-points, cell with vacuum): 75 s on 16 vCPUs (AMD EPYC).", "r²SCAN+rVV10 relaxation in a fixed cell, 7 runs (cell with vacuum): from 32 s (28 atoms, 9 k-points, 5 steps) to 2.7 min (42 atoms, 21 k-points, 7 steps) on 16 vCPUs (AMD EPYC), summing to 11 min.", "r²SCAN+rVV10 single point with band energies, 3 runs (cell with vacuum): from 1.8 min (42 atoms, 12 k-points, bands at 17 k-points) to 5.5 min (84 atoms, 6 k-points, bands at 12 k-points) on 16 vCPUs (AMD EPYC), summing to 12 min.", "r²SCAN+rVV10 single point with band energies, 2 runs (7 atoms, bands at 1 k-point): 12 s (64 k-points) and 15 s (75 k-points) on 4 vCPUs.", "HSE06 single point with band energies (7 atoms, 75 k-points, bands at 1 k-point): 18 s on 16 vCPUs (AMD EPYC).", "HSE06 single point, 2 runs (28 atoms, cell with vacuum): 16 min (6 k-points) and 39 min (8 k-points) on 16 vCPUs (AMD EPYC).", "HSE06 single point (56 atoms, 4 k-points, cell with vacuum): 43 min on 32 vCPUs (AMD EPYC).", "Together these used 59 vCPU-hours.", "These runs were for 7 cuts of its faces together."]}}